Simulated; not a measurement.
{"formula": "Cd5(AsO4)3Cl", "space_group": "P6_3/m", "property": "relaxed structure and formation energy", "method": {"name": "r²SCAN", "program": "dft", "known_error": "On oxides and halides in our tests, it missed measured formation enthalpies by 0.07 eV per atom and volumes by 1% on average. Its competing phases and elements may have used any of our builds. Put on one zero, their energies agreed within 0.13 meV per atom in nine of ten, but about one magnetic run in fifty ended in another state."}, "notes": ["A learned potential took the relaxation's first steps, and DFT finished it. No distortion of lower symmetry was looked for, except any that an order of spins or orbitals brings, so the crystal may be unstable against one.", "The hull is built from a list of measured and predicted phases of these elements, in the same method. Most of those were relaxed by a learned potential and then loosely by DFT, which in a few left the potential's cell as it was.", "A label such as Cd1 counts that element's sites, in the structure's order.", "Our list of phases has no other structure of this formula, so none was compared.", "The gap of an oxide of Zn, Cd, In or tetravalent Sn in r²SCAN is often half the real one."], "structure": {"cell": {"a": 10.099, "c": 6.534}, "sites": [["Cd", "4f", "1/3", "2/3", 0.0025], ["Cd", "6h", 0.2744, 0.0337, 0.25], ["As", "6h", 0.4062, 0.3815, 0.25], ["O", "6h", 0.1599, 0.643, 0.25], ["O", "6h", 0.539, 0.1407, 0.25], ["O", "12i", 0.0825, 0.3443, 0.5463], ["Cl", "2a", 0, 0, 0.25]], "relaxed_in": "r²SCAN", "before_relaxation": {"source": "a calculated one from the Materials Cloud three-dimensional crystals database, as copied in the data set Massive Atomic Diversity", "space_group": "P6_3/m", "cell": {"a": 10.133, "c": 6.521}, "sites": [["Cd", "4f", "1/3", "2/3", 0.0004], ["Cd", "6h", 0.2731, 0.0356, 0.25], ["As", "6h", 0.4053, 0.3817, 0.25], ["O", "6h", 0.1647, 0.6465, 0.25], ["O", "6h", 0.5374, 0.142, 0.25], ["O", "12i", 0.0842, 0.3428, 0.5424], ["Cl", "2a", 0, 0, 0.25]]}}, "values": {"formation_energy_eV_per_atom": -1.446, "energy_above_hull_meV_per_atom": 0, "cohesive_energy_eV_per_atom": 3.8, "band_gap_eV": 1.99, "gap_is_direct": true, "least_direct_gap_eV": 1.99, "density_g_per_cm3": 5.84, "volume_Å3_per_atom": 13.74, "magnetic_order": "none", "dimensions_of_bonding": 3, "is_polar": false, "nearest_neighbours_Å": {"As–O": 1.67, "Cd–O": 2.23, "Cd–Cl": 2.62}, "neighbours": {"Cd1": "9 O (3 at 2.31, 3 at 2.38 and 3 at 2.98 Å)", "Cd2": "5 O (2 at 2.23, 1 at 2.33 and 2 at 2.44 Å) and 1 Cl at 2.62 Å [CdO₅Cl octahedron, angles 66 to 120°]", "As": "4 O (1 at 1.67, 2 at 1.69 and 1 at 1.72 Å) [AsO₄ tetrahedron, angles 104 to 115°]", "O1": "1 As at 1.67 Å and 2 Cd at 2.31 Å", "O2": "1 As at 1.72 Å and 3 Cd (1 at 2.33 and 2 at 2.38 Å)", "O3": "1 As at 1.69 Å and 3 Cd (1 at 2.23, 1 at 2.44 and 1 at 2.98 Å)", "Cl": "3 Cd at 2.62 Å"}, "shortest_distances_of_other_pairs_Å": {"Cd–Cd": 3.23}, "lowest_mixture_of_other_formulas": [{"formula": "Cd3(AsO4)2", "space_group": "P2_1/c", "share_of_atoms": 0.929, "formation_energy_eV_per_atom": -1.429, "structure_is_from": "the Materials Project"}, {"formula": "CdCl2", "space_group": "R-3m", "share_of_atoms": 0.071, "formation_energy_eV_per_atom": -1.378, "structure_is_from": "the Materials Project"}], "energy_above_that_mixture_meV_per_atom": -21}, "notes_on_the_results": {"notes": ["Through its 9 O, Cd1 shares faces with 2 Cd, edges with 3 Cd and 3 As, and corners with 3 Cd and 3 As. Through its 5 O and 1 Cl, Cd2 shares edges with 2 Cd and 1 As, and corners with 8 Cd (Cd–O/Cl–Cd 112 to 127°) and 3 As. Through its 4 O, As shares edges with 3 Cd, and corners with 5 Cd.", "The formation energy is relative to hcp Cd, black As (not its usual form), O₂ molecules and Cl₂ molecules.", "The relaxed crystal is itself among the listed phases, one built by analogy with a form of Cd₅P₃O₁₂Cl.", "No moments survive from a start with parallel spins.", "The band gap is direct, at Γ."]}, "run_times": {"relaxation_and_ground_state": ["The learned potential PET-MAD, first guess at the structure, which DFT may not use (42 atoms): 13 s on 4 vCPUs (AMD EPYC).", "r²SCAN single point, 2 runs (42 atoms): 15 s (96 k-points) and 19 s (36 k-points, spin-polarised) on 16 vCPUs (AMD EPYC).", "r²SCAN relaxation (42 atoms, 36 k-points, 5 steps): 18 s on 16 vCPUs (AMD EPYC).", "r²SCAN single point with band energies, 2 runs (42 atoms, 36 k-points): 14 s (bands at 3 k-points) and 26 s (bands at 36 k-points) on 16 vCPUs.", "Together these used 25 vCPU-minutes."]}}